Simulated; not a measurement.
{"formula": "Cd3(BO3)2", "space_group": "Pnnm", "property": "lattice thermal conductivity", "of": {"temperature_K": 300}, "method": {"name": "the phonons' Boltzmann equation with three-phonon, four-phonon and isotope scattering, and wave-like tunnelling between branches, on forces from r²SCAN", "program": "The DFT code, phono3py 4.13 and FourPhonon 1.3, with our own scripts for the force constants", "known_error": "In our test of r²SCAN near 300 K on 44 crystals that are bonded in three dimensions, it lay typically 13% above single crystals' measured values and 50% above polycrystals', and one in ten was off by a factor of 2."}, "notes": ["The conductivity is a mean over directions, for the perfect lattice as it is at 0 K, whether or not that survives to this temperature.", "The force constants were fitted to the forces in 64 randomly displaced supercells, with Born charges found by perturbation theory with r²SCAN.", "The strongest bonds set the cubic forces' share, which says little of a loosely held atom.", "The carriers' medians are weighted by the heat that each mode carries, and that of the free path needn't be the product of the other two. These medians follow whichever modes still carry the heat, so more scattering can raise them.", "Branches are counted from the lowest at each wavevector.", "The phonons' mesh has 315 wavevectors, and a listed mode's share of the heat is that of all its equivalent wavevectors together. The modes nearest Γ also stand for the longer waves that the mesh misses, so their shares, and those of the lowest frequencies, depend on the mesh.", "Tunnelling between branches is in the conductivity, and is left out of the shares of the heat and of the medians.", "An element's sites are numbered in the order in which the structure lists them.", "Wavevectors q are in the reciprocal axes of the conventional cell.", "The remaining notes are on the crystal's structure and ground state.", "The gap of an oxide of Zn, Cd, In or tetravalent Sn in r²SCAN is often half the real one."], "values": {"conductivity_W_per_m_K": 3.5, "conductivity_by_axis_W_per_m_K": {"a": 3.6, "b": 3.7, "c": 3.1}, "isotopically_pure_conductivity_W_per_m_K": 3.6, "conductivity_in_100_nm_grains_W_per_m_K": 2.4, "conductivity_by_axis_within_one_100_nm_grain_W_per_m_K": {"a": 2.5, "b": 2.6, "c": 2.1}, "frequency_below_which_heat_is_carried_in_100_nm_grains_cm-1": {"50%": 61, "90%": 194}, "percent_of_heat_by_the_lowest_three_branches_in_100_nm_grains": 52, "lattice_thermal_diffusivity_mm2_per_s": 1.4, "isochoric_heat_capacity_MJ_per_m3_K": 2.44, "heat_carriers": {"median_free_path_nm": 40, "median_speed_km_per_s": 2.4, "median_lifetime_ps": 12, "percent_of_heat_capacity_that_carries_half_the_heat": 0.48}, "frequency_below_which_heat_is_carried_cm-1": {"50%": 46, "90%": 148}, "percent_of_heat_by_frequency_cm-1": {"0 to 25": 11, "25 to 50": 43, "50 to 75": 18, "75 to 100": 8, "100 to 125": 6, "125 to 150": 4, "150 to 175": 2, "175 to 200": 1, "200 to 225": 1, "225 to 250": 1, "over 250": 4}, "percent_of_heat_by_branch": {"1": 18, "2": 21, "3": 27, "4": 7, "5": 3, "6": 2, "7 to 66": 22}, "modes_that_carry_the_most_heat": [{"branch": 3, "at": "q = (0, 1/7, 0)", "equivalent_wavevectors": 2, "frequency_cm-1": 44, "speed_km_per_s": 5.3, "lifetime_ps": 35, "percent_of_heat": 6.2}, {"branch": 3, "at": "q = (1/9, 0, 0)", "equivalent_wavevectors": 2, "frequency_cm-1": 46, "speed_km_per_s": 5.7, "lifetime_ps": 30, "percent_of_heat": 5.8}, {"branch": 3, "at": "q = (0, 0, 1/5)", "equivalent_wavevectors": 2, "frequency_cm-1": 42, "speed_km_per_s": 5.1, "lifetime_ps": 33, "percent_of_heat": 4.8}, {"branch": 2, "at": "q = (1/9, 1/7, 0)", "equivalent_wavevectors": 4, "frequency_cm-1": 31, "speed_km_per_s": 2.7, "lifetime_ps": 45, "percent_of_heat": 3.4}, {"branch": 2, "at": "q = (1/9, 0, 1/5)", "equivalent_wavevectors": 4, "frequency_cm-1": 31, "speed_km_per_s": 2.5, "lifetime_ps": 42, "percent_of_heat": 2.7}, {"branch": 2, "at": "q = (0, 0, 1/5)", "equivalent_wavevectors": 2, "frequency_cm-1": 21, "speed_km_per_s": 2.8, "lifetime_ps": 64, "percent_of_heat": 2.7}, {"branch": 1, "at": "q = (1/9, 1/7, 1/5)", "equivalent_wavevectors": 8, "frequency_cm-1": 34, "speed_km_per_s": 2.3, "lifetime_ps": 27, "percent_of_heat": 2.7}, {"branch": 3, "at": "q = (0, 1/7, 1/5)", "equivalent_wavevectors": 4, "frequency_cm-1": 54, "speed_km_per_s": 4.2, "lifetime_ps": 14, "percent_of_heat": 2.6}], "heat_capacity_weighted_anharmonic_linewidth_percent_of_frequency": 3.3, "cubic_forces_at_classical_thermal_displacements_percent_of_harmonic": 15, "four_phonon_percent_of_heat_carrying_phonons_scattering": 8, "tunnelling_percent_of_conductivity": 10}, "structure": {"cell": {"a": 4.789, "b": 5.994, "c": 9.033}, "sites": [["Cd", "2a", 0, 0, 0], ["Cd", "4f", 0, 0.5, 0.1886], ["B", "4g", 0.4655, 0.2594, 0], ["O", "4g", 0.2576, 0.6803, 0], ["O", "8h", 0.1793, 0.7179, 0.3692]], "relaxed_in": "r²SCAN", "starting_structure": "a measured one from the Crystallography Open Database"}, "ground_state": {"method": "r²SCAN", "program": "dft", "energy_above_hull_meV_per_atom": 0, "magnetic_order": "none"}, "notes_on_the_results": {"notes": ["The conductivity would be 8% higher without four-phonon scattering, and unchanged in the relaxation-time approximation.", "Our own correction for the longest sound waves, which phono3py's mesh samples poorly, gives 17% of the conductivity.", "The grains' walls are taken to scatter every phonon. The conductivity in grains includes 0.35 W/(m K) of tunnelling, which was calculated again with the walls' scattering added to the modes' widths. The values by axis within one grain include tunnelling.", "Tunnelling isn't calculated again for the mean values without four-phonon scattering and with one isotope of each element, but is held at 0.35 W/(m K).", "By the fitted force constants, the lowest optical mode at Γ is 65 cm⁻¹, moving the atoms mostly along c, with 96% of its kinetic energy on Cd (86% on Cd1); and the lowest mode of the waves that double the cell, at q = (1/2, 1/2, 0), is 38 cm⁻¹, with 93% of its kinetic energy on Cd (72% on Cd1 and 21% on Cd2). Under 40 cm⁻¹ the fit can be off by tens of cm⁻¹, and can hide a weak instability. A mode can be low because its atoms are heavy, so these shares needn't show which atom is held most loosely.", "A separate calculation of its harmonic spectrum, by frozen waves, found no imaginary mode at its own wavevectors."]}, "run_times": {"this_property": ["Drawing of randomly displaced supercells: 2 s on 4 vCPUs (Intel Xeon).", "r²SCAN single point, 68 runs: from 6 s (110 atoms, 2 k-points) to 26 s (110 atoms, 6 k-points) on 16 vCPUs (AMD EPYC), summing to 15 min.", "r²SCAN DFPT permittivity and Born charges with their ground state (22 atoms, 72 k-points, further k-points of its own for the field's response): 31 s on 16 vCPUs (AMD EPYC).", "phono3py and FourPhonon, phonon Boltzmann transport with three-phonon scattering and randomly sampled four-phonon processes, after a fit of force constants to given forces (22 atoms, 315 three-phonon q-points): 4.5 min on 16 vCPUs (AMD EPYC).", "Together these used 5.3 vCPU-hours."]}}